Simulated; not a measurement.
{"formula": "GaO(OH)", "space_group": "Pmn2_1", "property": "Bader charges", "method": {"name": "r²SCAN, with Bader's analysis of the density", "program": "our DFT code", "known_error": "In our tests on over 100 crystals, our DFT code's and VASP's mean charges of an element differed by 0.01 e in the median, and by about 0.3 e at most, in perchlorates, where our DFT code's match a calculation with all the electrons."}, "notes": ["A Bader charge is not an oxidation state: in a salt it's usually smaller, and in an alloy it also counts how the atoms share the space.", "Our own script averages the atoms' charges, and gives any maximum of the density on a bond between two like atoms of a non-metal or metalloid to those atoms.", "The remaining notes are on the crystal's structure and ground state.", "A real form can lie above another if it is made at high pressure or temperature. DFT can also misrank two forms, as r²SCAN puts rutile above anatase, and hcp Co above bcc.", "The gap in r²SCAN is typically 20 to 30% too narrow, by our tests."], "values": {"mean_charges_e": {"Ga": 2.01, "O": -1.32, "H": 0.63}, "mean_basin_volumes_Å3": {"Ga": 7.1, "O": 11.6, "H": 1.2}}, "structure": {"cell": {"a": 2.958, "b": 4.346, "c": 4.905}, "sites": [["Ga", "2a", 0, 0.2216, 0], ["O", "2a", 0, 0.0068, 0.3473], ["O", "2a", 0, 0.4983, 0.642], ["H", "2a", 0, 0.3117, 0.5184]], "relaxed_in": "r²SCAN", "starting_structure": "a calculated one from the Materials Project"}, "ground_state": {"method": "r²SCAN", "program": "our DFT code", "energy_above_hull_meV_per_atom": 14, "magnetic_order": "none"}, "notes_on_the_results": {"notes": ["The remaining notes are on the crystal's structure and ground state.", "The crystal lies 14 meV per atom above another structure of this formula, a measured one (COD 2106422) in space group Pnma."]}, "run_times": {"this_property": ["Our DFT code, r²SCAN single point with Bader charges (8 atoms, 600 k-points): 13 s on 4 vCPUs (AMD EPYC)."]}}